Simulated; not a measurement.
{"formula": "K2NaInBr6", "space_group": "P2_1/c", "property": "orbital make-up of the electronic states", "method": {"name": "r²SCAN+rVV10, with Löwdin's projections of the states", "program": "our DFT code", "known_error": "In our tests on 61 crystals, our DFT code and VASP agreed within 0.05 eV on a centre and 1 point on a share nine times in ten, but another choice of orbitals often changes a share by 10 to 60% of itself, and typically moves a centre by 0.1 eV, or by 0.3 for an early metal's d and 0.7 for a metal's p."}, "notes": ["Our DFT code projects the states on free atoms' orbitals, made orthogonal by Löwdin's method, and our own script averages over energy, so counts and shares are approximate.", "A shell's centre is the mean energy of the middle 80% of its filled states, over all its element's atoms, and its marks are the means around their 10% and 90% points. Its count includes its share of the bonds, so a formally empty shell has one too.", "Energies are from the valence-band top, and states are counted down to −17 eV. A shell may have gaps between its marks, so its centre is a mean and needn't be a level. Weight in a distant band can pull a mark far out, and the centre too.", "The shares of the highest filled and the lowest empty state are means over any states that are degenerate with them. Those within 0.3 eV can differ, since a flatter band nearby can outweigh that state.", "The rest of the states lies in shells that aren't named, such as most elements' outer s, or in no orbital, as between the atoms. Most metals' empty p shells aren't projected on, so their neighbours' counts and shares take in part of that weight.", "These states are calculated without spin–orbit coupling, which would split Br 4p and In 5p.", "The remaining notes are on the crystal's structure and ground state.", "The gap of a halide in r²SCAN+rVV10 is typically 25 to 35% too narrow, by our tests."], "values": {"filled_shells": {"K 3p": {"electrons_per_atom": 6.0, "centre_eV": -11.53, "lower_mark_eV": -11.6, "upper_mark_eV": -11.5}, "In 5s": {"electrons_per_atom": 0.9, "centre_eV": -5.26, "lower_mark_eV": -13.1, "upper_mark_eV": -4.4}, "In 5p": {"electrons_per_atom": 1.5, "centre_eV": null, "lower_mark_eV": null, "upper_mark_eV": -2.0}, "Br 4p": {"electrons_per_atom": 5.6, "centre_eV": -0.9, "lower_mark_eV": -2.5, "upper_mark_eV": -0.1}}, "shares_within_0.3_eV_of_the_valence_band_top_percent": {"Br 4p": 99, "the rest": 1}, "shares_within_0.3_eV_of_the_conduction_band_bottom_percent": {"In 5s": 44, "Br 4p": 34, "the rest": 22}, "shares_of_the_highest_filled_state_percent": {"Br 4p": 99, "the rest": 1}, "shares_of_the_lowest_empty_state_percent": {"In 5s": 40, "Br 4p": 29, "the rest": 31}}, "structure": {"cell": {"a": 7.347, "b": 7.845, "c": 12.915, "beta": 124.24}, "sites": [["K", "4e", 0.2196, 0.0862, 0.7513], ["Na", "2a", 0, 0, 0], ["In", "2d", 0.5, 0, 0.5], ["Br", "4e", 0.1482, 0.1812, 0.4504], ["Br", "4e", 0.2752, 0.7054, 0.4517], ["Br", "4e", 0.3621, 0.0186, 0.2594]], "relaxed_in": "r²SCAN+rVV10", "starting_structure": "a calculated one from the Alexandria database"}, "ground_state": {"method": "r²SCAN+rVV10", "program": "our DFT code", "energy_above_hull_meV_per_atom": 0, "magnetic_order": "none"}, "notes_on_the_results": {"notes": ["Part of In 5p lies far down, among the s bands, which pull its lower mark down to −13.3 eV, and can pull its centre too, which comes out at −5.93 eV, so neither is given as a value.", "The highest energy at which K 3p holds most of the states is −11.43 eV, and the next band begins 6.70 eV above that.", "The remaining notes are on the crystal's structure and ground state.", "An estimate puts this formula's other structure higher. It rests on a stored DFT result in our DFT code's r²SCAN, shifted by a fit to the scale of our DFT code's r²SCAN+rVV10. Only the shift depends on a structure that a learned potential relaxed."]}, "run_times": {"this_property": ["Our DFT code, r²SCAN+rVV10 single point with density of states (20 atoms, 48 k-points, 336-point k-mesh for the density of states): 34 s on 16 vCPUs (AMD EPYC)."]}}